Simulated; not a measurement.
{"material": "amorphous SiO₂/largely crystalline HfO₂ with an oxide layer of 75% Sn and 25% Tm", "family": "dipole layers between amorphous silica and largely crystalline hafnia", "design": {"dopant": "Sn", "codopant": "Tm", "share": 25}, "added_cations_1e14_per_cm2": {"Sn": 5.44, "Tm": 1.81}, "method": "Learned potentials made this structure. NEP89 quenched the two films, and PET-MAD relaxed them, and then, with every mass set to 25 u, melted the middle of the stack at 5000 K, held it at 3200 K for 4.5 ps, cooled it to 1400 K in 9 ps and then to 100 K, and relaxed it. r²SCAN in our DFT code at 500 eV (PAW, Γ point, dipole correction) then relaxed it for up to 12 steps, towards 0.12 eV/Å. Atoms tagged 0 stayed where the potentials put them, and those tagged 2 moved as one body. The undoped stacks' and crystalline oxides' values were calculated beforehand in our DFT code, with the same PAW files. A threshold shift is the vacuum step of a blank, which is the same stack with a layer of HfO₂, less this stack's. The learned potential is poor for open 4f shells, so it melted Lu in place of Tm, and only the DFT relaxation tells the two apart. There Tm is trivalent, with its 4f electrons held in the core, so their levels are left out of the gap.", "check_against_measurements": "This method missed its check: for six elements, differences between mean shifts were 0.32 V off, where 0.25 was allowed and predicting no change gives 0.44. That supports a large change's direction, and not its size. The other quantities are unchecked. No measured shift was compared for Sn. No measured shift was compared for Tm.", "limits": "There is no silicon channel, gate metal or fixed charge, and the layer was put at the interface by hand. The potentials have no explicit long-range electrostatics. PET-MAD's energies favour large dipoles more than r²SCAN's do, so it probably exaggerates differences between layers. The slab's free faces can set its gap. The melt's height is fixed by an assumed volume for each oxide, which the added thickness mostly repeats.", "note": "This is one small glass. Its step scatters from glass to glass by 0.6 to 1.2 V, depending on the layer, so only the mean of many is a prediction. A state's shares are as our DFT code divides it among the atoms, and another division would give other shares.", "caution": "Some of these results are doubtful; see the notes after them.", "zero_of_the_shifts": "The blank only adds HfO₂ to HfO₂, which should shift nothing, yet its vacuum step lies 0.26 ± 0.05 V from that of the stack with no layer, for an unknown cause. So the zero of these shifts is unsure by about that much, and those from the blank were mostly more negative than the measured ones. This layer's mean shift is negative from the blank and positive from the stack with no layer, so the calculation doesn't show which way it moves a threshold.", "threshold_shift_of_all_cells_V": {"mean": -0.07, "standard_error": 0.075, "cells": 117, "mean_from_the_stack_with_no_layer": 0.19}, "r2SCAN": {"vacuum_step_hafnia_less_silica_eV": -1.557, "slab_gap_eV": 2.543, "highest_filled_state_shares": {"O": 0.95, "Si": 0.03, "Hf": 0.0, "Tm": 0.01, "Sn": 0.0}, "lowest_empty_state_shares": {"O": 0.54, "Si": 0.0, "Hf": 0.07, "Tm": 0.0, "Sn": 0.38}, "threshold_shift_V": -0.119, "largest_force_left_eV_per_angstrom": 0.202, "dopants": {"Sn": {"effective_coordination_number": 4.93, "oxygen_bond_angstrom": 2.022, "share_of_its_oxygens_on_Si": 0.29, "share_of_its_oxygens_on_Hf": 0.67}, "Tm": {"effective_coordination_number": 5.15, "oxygen_bond_angstrom": 2.181, "share_of_its_oxygens_on_Si": 0.55, "share_of_its_oxygens_on_Hf": 0.55}}, "Si_O_Si_bridges": 42, "oxygens_on_one_Si": 12, "O_O_bonds": 0}, "structure_from_the_learned_potentials": {"cell_angstrom": [10.5, 10.5, 29.0], "elements": "O O O O Si O O Si Si Si O O Si O O O O Si Si O O O O O Si Si O Si O O O O O Si Si Si O Si Si Si Si O O O O O O Si O O O O O O O O O O Si Si Si O O Si O O Si O O O Si O O O Hf O O Hf O O O Hf O O Hf O Hf Hf O O O O Hf Hf Hf O O O Hf Hf O O O O O O O Hf Hf Hf Hf O O Hf Hf O O O O Hf O O Hf Hf O Hf O Hf O O O Hf O O O O O O Hf O O O O O Tm O Sn O Sn Sn Sn Sn O O O O Sn O O O O O O O O O Tm", "tags": "01001011111001110110111010011010100000000111001001101010000100000110111021211212122221222112111221122222221111111222111112112112121212122222121111111111111111111111111", "positions_angstrom": [[6.782, 2.084, 7.283], [9.56, 8.268, 10.422], [2.41, 1.189, 8.08], [6.141, 0.869, 5.043], [9.197, 5.882, 13.53], [6.708, 7.78, 6.311], [3.649, 2.799, 14.717], [10.332, 0.822, 11.328], [10.119, 5.104, 9.55], [6.564, 8.489, 11.553], [9.384, 4.685, 12.426], [4.824, 8.987, 5.164], [7.979, 6.825, 6.729], [5.032, 1.728, 12.069], [4.583, 6.154, 9.81], [0.818, 5.738, 10.355], [10.348, 5.186, 7.965], [2.346, 0.402, 9.53], [8.431, 7.41, 9.62], [9.706, 1.882, 7.685], [1.28, 0.99, 10.612], [5.188, 0.313, 17.741], [8.687, 5.854, 9.938], [5.014, 4.557, 7.48], [5.16, 0.643, 10.87], [10.426, 5.354, 6.349], [1.465, 5.712, 5.897], [9.041, 3.397, 11.463], [2.069, 9.357, 9.139], [2.702, 5.34, 8.175], [9.856, 3.588, 10.07], [10.083, 3.88, 5.793], [9.75, 2.085, 12.159], [9.359, 0.531, 8.52], [7.016, 2.098, 5.67], [4.957, 0.007, 5.771], [5.346, 5.989, 5.221], [6.513, 0.741, 8.14], [1.21, 9.049, 7.803], [5.143, 7.518, 5.831], [9.977, 2.309, 6.139], [7.005, 8.006, 10.068], [8.274, 4.288, 15.964], [7.485, 3.3, 11.096], [9.336, 6.486, 5.854], [7.905, 10.429, 8.158], [3.729, 0.334, 10.287], [2.366, 6.455, 7.048], [0.948, 1.643, 5.804], [2.111, 4.592, 15.61], [6.076, 1.15, 9.635], [7.331, 5.355, 6.919], [10.273, 9.955, 12.249], [8.602, 1.874, 5.33], [4.773, 5.078, 12.278], [1.222, 7.476, 7.593], [6.362, 3.542, 5.27], [3.753, 7.246, 6.694], [2.174, 0.802, 6.484], [2.204, 3.456, 14.385], [5.979, 4.816, 6.2], [10.334, 9.829, 8.078], [5.356, 10.391, 7.369], [4.13, 4.898, 8.796], [1.809, 9.721, 6.456], [1.984, 3.978, 12.916], [4.394, 6.432, 11.442], [3.577, 0.885, 5.663], [9.286, 0.707, 10.101], [2.963, 6.946, 11.881], [9.451, 8.579, 12.008], [8.545, 7.534, 8.049], [7.655, 5.628, 22.13], [3.933, 5.481, 18.069], [2.403, 6.747, 22.427], [2.515, 6.543, 20.307], [5.773, 3.15, 16.194], [9.405, 1.496, 22.428], [7.665, 6.113, 13.901], [7.653, 8.154, 21.938], [3.028, 1.436, 17.17], [4.153, 4.163, 23.527], [4.145, 2.907, 21.944], [5.904, 8.12, 23.89], [2.403, 1.498, 22.428], [0.3, 5.782, 17.569], [5.905, 6.746, 22.422], [4.153, 9.412, 23.525], [2.406, 5.313, 23.957], [8.668, 8.751, 16.908], [7.014, 0.913, 15.599], [0.65, 8.153, 21.941], [8.77, 8.008, 18.795], [3.584, 9.967, 16.648], [4.116, 1.072, 19.284], [5.907, 5.312, 23.951], [0.652, 2.904, 21.946], [7.098, 9.137, 18.992], [6.945, 9.839, 16.985], [5.904, 1.496, 22.427], [9.404, 2.868, 23.899], [2.401, 8.12, 23.896], [5.904, 0.06, 23.954], [2.405, 0.062, 23.955], [4.153, 0.381, 22.135], [7.653, 2.904, 21.943], [5.898, 1.046, 20.326], [0.714, 5.843, 19.55], [7.761, 4.99, 19.78], [0.585, 2.659, 19.692], [3.924, 4.874, 20.018], [7.932, 0.835, 18.022], [9.43, 9.533, 20.076], [0.653, 9.409, 23.526], [7.654, 9.408, 23.524], [9.404, 0.059, 23.955], [9.826, 4.248, 19.688], [0.467, 0.756, 18.569], [5.837, 5.549, 20.362], [7.832, 0.329, 19.921], [9.443, 6.637, 20.315], [7.654, 0.379, 22.137], [0.045, 4.298, 16.254], [7.652, 2.551, 16.993], [9.403, 8.117, 23.893], [1.054, 9.809, 19.739], [4.207, 3.077, 19.028], [7.655, 4.162, 23.524], [2.918, 9.818, 18.847], [9.403, 5.311, 23.953], [5.408, 8.519, 16.628], [0.654, 4.16, 23.53], [2.242, 1.337, 20.338], [5.903, 2.871, 23.895], [1.928, 4.2, 20.001], [0.654, 0.377, 22.136], [0.656, 5.626, 22.137], [2.402, 2.871, 23.9], [9.406, 6.745, 22.424], [4.145, 8.156, 21.941], [9.37, 1.633, 20.391], [4.153, 5.63, 22.136], [7.712, 6.342, 18.41], [0.523, 8.164, 18.605], [3.634, 3.542, 16.934], [6.339, 3.255, 13.6], [5.386, 1.734, 14.594], [9.97, 7.233, 12.826], [0.963, 1.403, 16.706], [0.657, 8.056, 16.398], [6.624, 4.739, 14.923], [4.409, 6.858, 16.776], [7.299, 3.45, 18.692], [4.381, 0.084, 14.934], [10.335, 5.538, 14.604], [7.901, 8.688, 12.449], [5.588, 3.541, 11.485], [1.255, 3.213, 17.723], [5.52, 7.426, 12.061], [9.652, 2.407, 16.68], [4.383, 3.621, 9.803], [1.46, 10.069, 16.128], [5.846, 9.903, 11.564], [0.985, 2.492, 14.945], [2.829, 7.962, 16.482], [4.958, 5.629, 15.392], [1.334, 5.824, 12.296]]}, "structure_after_r2SCAN": {"cell_angstrom": [10.5, 10.5, 29.0], "elements": "O O O O Si O O Si Si Si O O Si O O O O Si Si O O O O O Si Si O Si O O O O O Si Si Si O Si Si Si Si O O O O O O Si O O O O O O O O O O Si Si Si O O Si O O Si O O O Si O O O Hf O O Hf O O O Hf O O Hf O Hf Hf O O O O Hf Hf Hf O O O Hf Hf O O O O O O O Hf Hf Hf Hf O O Hf Hf O O O O Hf O O Hf Hf O Hf O Hf O O O Hf O O O O O O Hf O O O O O Tm O Sn O Sn Sn Sn Sn O O O O Sn O O O O O O O O O Tm", "tags": "01001011111001110110111010011010100000000111001001101010000100000110111021211212122221222112111221122222221111111222111112112112121212122222121111111111111111111111111", "positions_angstrom": [[6.782, 2.084, 7.283], [9.535, 8.392, 10.382], [2.41, 1.189, 8.08], [6.141, 0.869, 5.043], [9.258, 6.031, 13.502], [6.708, 7.78, 6.311], [3.738, 2.798, 14.461], [10.304, 0.912, 11.309], [10.189, 5.208, 9.558], [6.553, 8.454, 11.547], [9.359, 4.757, 12.484], [4.824, 8.987, 5.164], [7.979, 6.825, 6.729], [5.185, 1.688, 12.071], [4.608, 6.122, 9.832], [0.86, 5.938, 10.329], [10.348, 5.186, 7.965], [2.314, 0.433, 9.525], [8.443, 7.46, 9.614], [9.706, 1.882, 7.685], [1.236, 1.052, 10.574], [5.261, 0.395, 17.503], [8.745, 5.925, 9.98], [5.014, 4.557, 7.48], [5.137, 0.58, 10.865], [10.426, 5.354, 6.349], [1.465, 5.712, 5.897], [9.086, 3.495, 11.454], [2.073, 9.377, 9.144], [2.702, 5.34, 8.175], [9.999, 3.702, 10.136], [10.083, 3.88, 5.793], [9.728, 2.16, 12.166], [9.359, 0.531, 8.52], [7.016, 2.098, 5.67], [4.957, 0.007, 5.771], [5.346, 5.989, 5.221], [6.513, 0.741, 8.14], [1.21, 9.049, 7.803], [5.143, 7.518, 5.831], [9.977, 2.309, 6.139], [7.002, 8.026, 10.057], [8.424, 4.312, 15.737], [7.566, 3.391, 10.932], [9.336, 6.486, 5.854], [7.905, 10.429, 8.158], [3.668, 0.477, 10.333], [2.366, 6.455, 7.048], [0.948, 1.643, 5.804], [2.224, 4.625, 15.342], [6.092, 1.09, 9.666], [7.331, 5.355, 6.919], [10.268, 10.058, 12.248], [8.602, 1.874, 5.33], [4.778, 4.957, 12.244], [1.222, 7.476, 7.593], [6.362, 3.542, 5.27], [3.753, 7.246, 6.694], [2.174, 0.802, 6.484], [2.3, 3.472, 14.132], [5.979, 4.816, 6.2], [10.334, 9.829, 8.078], [5.356, 10.391, 7.369], [4.13, 4.898, 8.796], [1.809, 9.721, 6.456], [1.985, 3.992, 12.686], [4.482, 6.365, 11.474], [3.577, 0.885, 5.663], [9.249, 0.765, 10.099], [3.111, 6.989, 11.966], [9.431, 8.707, 11.959], [8.545, 7.534, 8.049], [7.813, 5.745, 21.875], [4.003, 5.459, 17.846], [2.561, 6.864, 22.172], [2.724, 6.579, 20.067], [5.877, 3.186, 15.982], [9.563, 1.613, 22.173], [7.75, 6.295, 13.941], [7.811, 8.272, 21.683], [3.035, 1.401, 16.848], [4.311, 4.281, 23.272], [4.303, 3.024, 21.689], [6.062, 8.237, 23.635], [2.561, 1.616, 22.173], [0.595, 6.036, 17.269], [6.063, 6.863, 22.167], [4.311, 9.53, 23.27], [2.564, 5.43, 23.702], [9.37, 8.492, 16.694], [7.095, 0.938, 15.346], [0.808, 8.271, 21.686], [8.921, 8.0, 18.612], [3.593, 9.97, 16.442], [4.252, 1.086, 19.162], [6.065, 5.429, 23.695], [0.81, 3.022, 21.691], [7.284, 9.161, 18.626], [6.819, 9.973, 16.765], [6.062, 1.613, 22.172], [9.562, 2.986, 23.643], [2.559, 8.238, 23.641], [6.062, 0.177, 23.698], [2.563, 0.179, 23.699], [4.311, 0.498, 21.88], [7.811, 3.021, 21.688], [6.073, 1.068, 20.064], [0.924, 5.931, 19.377], [7.901, 5.003, 19.551], [0.715, 2.756, 19.411], [4.084, 4.862, 19.824], [8.039, 0.825, 17.716], [9.582, 9.593, 19.837], [0.811, 9.526, 23.27], [7.812, 9.526, 23.268], [9.562, 0.176, 23.7], [10.0, 4.344, 19.268], [0.6, 0.802, 18.354], [5.987, 5.518, 20.098], [8.019, 0.389, 19.657], [9.597, 6.676, 20.08], [7.812, 0.496, 21.881], [0.19, 4.335, 16.049], [7.765, 2.595, 16.752], [9.561, 8.234, 23.638], [1.191, 9.952, 19.655], [4.296, 3.039, 18.79], [7.813, 4.279, 23.268], [3.045, 9.862, 18.632], [9.561, 5.428, 23.697], [5.346, 8.518, 16.532], [0.812, 4.278, 23.274], [2.368, 1.371, 20.101], [6.061, 2.989, 23.64], [2.068, 4.248, 19.772], [0.812, 0.495, 21.88], [0.814, 5.743, 21.881], [2.56, 2.988, 23.645], [9.564, 6.862, 22.168], [4.303, 8.273, 21.686], [9.511, 1.717, 20.122], [4.311, 5.747, 21.88], [7.851, 6.364, 18.187], [0.807, 8.164, 18.627], [3.72, 3.524, 16.697], [6.523, 3.287, 13.424], [5.479, 1.762, 14.322], [9.972, 7.364, 12.753], [1.011, 1.391, 16.466], [0.819, 8.035, 16.602], [6.728, 4.772, 14.729], [4.41, 6.817, 16.536], [7.446, 3.456, 18.468], [4.514, 0.093, 14.81], [10.473, 5.776, 14.542], [7.88, 8.843, 12.408], [5.672, 3.514, 11.341], [1.401, 3.286, 17.458], [5.706, 7.244, 12.105], [9.777, 2.44, 16.494], [4.395, 3.583, 9.761], [1.434, 9.939, 15.995], [5.615, 9.738, 11.546], [1.066, 2.539, 14.747], [2.793, 7.898, 16.158], [5.036, 5.652, 15.158], [1.4, 5.946, 12.278]]}, "notes_on_the_results": {"known_limit": "Where our DFT code holds a lanthanide's 4f shell in the core, it uses pslibrary's PAW files with an added f projector. That projector was set by agreement with VASP, so a repeat in VASP isn't wholly independent. "}, "run_times": ["melt and quench of 2 cells with the learned potential PET-MAD, 64 runs (167 atoms): 2,134 to 5,450 s each on 4 vCPUs (AMD EPYC, Intel Xeon).", "r²SCAN relaxation in our DFT code, 127 runs (167 atoms): 148 to 1,973 s each on 16 vCPUs (AMD EPYC, Intel Xeon).", "HSE06 single point in our DFT code, 4 runs (167 atoms): 492 to 807 s each on 16 vCPUs (AMD EPYC)."]}